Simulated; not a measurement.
{"property": "energy of a planar fault in a random alloy", "host": "CdTe", "host_structure": "zinc-blende", "alloy": "Cd(1−x)Zn(x)Te at x = 0.75", "fault": "intrinsic stacking fault on (1 1 1)", "series": ["The intrinsic stacking fault on (1 1 1) in zinc-blende Cd(1−x)Zn(x)Te"], "definition": "The energy is the excess over the same cell before it slips, for each unit of area. It's the mean over six planes, each slipped in turn in its three directions, with no atoms changing places, and so with no segregation. The alloy is taken as random, in the host's structure, and needn't be stable so.", "method": "r²SCAN, with plane waves and PAW, in a leaning periodic cell of 144 atoms with no vacuum, and one fault in its 22 Å. The cell is a special quasirandom one of our own making, with as many guests in each plane, annealed so that their pairs, and the changes in those on slipping, are near a random alloy's. Its volume and atoms were relaxed. After each slip the atoms and the cell's height relaxed again. The plane waves faded out smoothly about a cutoff of 390 eV, with Gaussian smearing of 0.02 eV, and energies are taken to zero width. The k-mesh was 2×2×1, shifted off Γ. The DFT code's search for lower electronic states ran on each final structure, and included magnetic ones. HSE06 and PBEsol repeated every slip as single points on r²SCAN's structures, at 300 and 300 eV. The structures were scaled by 0.990 for PBEsol, which brings the pure host to that functional's own volume. There is no spin–orbit coupling, and no vibration or temperature. r²SCAN took 3 such cells, from different seeds, and the energy is their mean. The other methods took the first alone, and add r²SCAN's change from that to the mean. The details below are the first's.", "known_errors": "The changes from the pure host missed their check against six measured alloys, of Cu, Ag, Ni and Ge. All fell, as measured, but five fell too far, and the median error was 91% (19 mJ/m²). In Cu that can take the energy below zero, where the measured ones stay positive. The one semiconductor was GeSi, whose measured change is within its own error. Real alloys needn't be random. Denser k-meshes moved three metallic alloys' energies by about 2 mJ/m² or less, which is up to a third of a small one. Six pure metals in this short cell were within 3 mJ/m² of their own records, which is 16% for Ag. Dilute cells from different seeds can be alike, and then understate the error.", "fault_energy_mJ_per_m2": {"r2SCAN": 17.7, "HSE06": 15.0, "PBEsol": 17.2}, "agreement": "The methods agree on the sign. They span 2.7, or 16% of their mean size.", "by_cell_r2SCAN_mJ_per_m2": [17.4, 17.9, 17.9], "by_slip_mJ_per_m2": {"r2SCAN": [16.7, 16.8, 16.8, 14.3, 17.1, 17.8, 18.3, 18.2, 17.3, 16.4, 18.8, 17.6, 17.9, 20.9, 17.3, 18.3, 17.9, 15.2], "HSE06": [14.0, 14.3, 14.3, 11.8, 14.6, 14.9, 15.4, 15.1, 14.5, 13.7, 15.7, 14.7, 14.9, 18.0, 14.5, 15.4, 14.9, 12.8], "PBEsol": [16.2, 16.3, 16.4, 13.8, 16.7, 17.2, 17.7, 17.4, 16.8, 16.0, 18.2, 17.1, 17.1, 20.4, 16.8, 17.8, 17.2, 14.8]}, "standard_deviation_of_single_slips_r2SCAN_mJ_per_m2": 1.4, "at_the_fault_r2SCAN": {"on_the_coarser_mesh_mJ_per_m2": 17.4, "expansion_along_the_normal_ang": 0.027, "bonds_across_a_plane": {"Cd–Te": {"count": 9.0, "mean_ang": 2.818}, "Te–Zn": {"count": 27.0, "mean_ang": 2.66}}}, "before_the_slip_r2SCAN": {"a_ang": 6.224, "a_over_the_host's": 0.9491, "bonds_in_the_cell": {"Cd–Te": {"count": 72.0, "mean_ang": 2.813}, "Te–Zn": {"count": 216.0, "mean_ang": 2.658}}, "mean_bader_charges_e": {"Cd": 0.6, "Zn": 0.61, "Te": -0.61}, "cell_ang": [[13.203, -7.623, 0.0], [0.0, 15.245, 0.0], [0.0, 0.0, 21.56]], "atoms_ang": ["Cd 2.254 1.229 0.425", "Zn 4.462 5.093 0.427", "Zn 6.635 1.313 0.432", "Zn 8.764 5.096 0.498", "Zn 10.982 1.378 0.493", "Zn -0.010 12.716 0.506", "Zn 2.222 8.923 0.508", "Zn 4.399 -2.549 0.509", "Zn 6.524 8.840 0.437", "Cd 8.757 -2.510 0.362", "Zn 10.960 -6.457 0.372", "Cd 0.044 5.115 0.418", "Te 2.377 1.172 3.235", "Te 4.404 5.035 3.095", "Te 6.639 1.311 3.109", "Te 8.762 5.110 3.164", "Te 10.994 1.455 3.145", "Te 0.047 12.747 3.155", "Te 2.170 8.894 3.164", "Te 4.416 -2.561 3.180", "Te 6.427 8.796 3.097", "Te 8.677 -2.457 3.160", "Te 11.015 -6.500 3.021", "Te 0.117 5.132 3.220", "Zn 4.482 2.544 4.053", "Zn 6.540 6.307 4.021", "Zn 8.779 2.605 4.048", "Zn 11.009 6.283 4.003", "Zn 0.018 10.239 4.013", "Zn 2.251 -1.323 4.098", "Zn 4.338 10.150 4.027", "Zn 6.542 -1.189 4.035", "Cd 8.750 -5.139 3.982", "Cd 10.993 -1.188 4.099", "Cd 0.042 2.467 4.099", "Zn 2.297 6.373 4.031", "Te 4.433 2.531 6.720", "Te 6.501 6.280 6.685", "Te 8.810 2.599 6.720", "Te 11.124 6.294 6.659", "Te 0.002 10.296 6.675", "Te 2.248 -1.276 6.763", "Te 4.280 10.079 6.685", "Te 6.595 -1.118 6.687", "Te 8.896 -5.052 6.781", "Te 10.878 -1.312 6.896", "Te 0.042 2.514 6.909", "Te 2.290 6.275 6.680", "Zn 0.042 -0.052 7.630", "Zn 2.271 3.792 7.604", "Zn 4.408 0.029 7.608", "Zn 6.592 3.792 7.629", "Zn 8.757 0.103 7.639", "Zn 11.009 3.824 7.626", "Cd 0.025 7.652 7.625", "Zn 2.200 11.448 7.633", "Zn 4.384 7.582 7.629", "Cd 6.543 -3.775 7.639", "Cd 8.820 7.540 7.669", "Zn 11.045 -3.837 7.686", "Te -0.081 -0.109 10.278", "Te 2.341 3.883 10.249", "Te 4.526 -0.069 10.263", "Te 6.605 3.819 10.302", "Te 8.797 0.162 10.290", "Te 10.987 3.839 10.313", "Te -0.019 7.780 10.428", "Te 2.206 11.434 10.306", "Te 4.379 7.610 10.300", "Te 6.464 -3.918 10.452", "Te 8.786 7.568 10.480", "Te 11.001 -3.938 10.308", "Cd 2.216 1.241 11.214", "Zn 4.467 5.109 11.219", "Zn 6.595 1.309 11.217", "Zn 8.783 5.027 11.238", "Zn 10.969 1.354 11.250", "Zn 0.006 12.650 11.186", "Zn 2.230 8.922 11.214", "Zn 4.355 -2.537 11.239", "Zn 6.560 8.797 11.235", "Cd 8.763 -2.498 11.223", "Zn 11.010 -6.419 11.208", "Cd 0.025 5.102 11.292", "Te 2.211 1.311 14.036", "Te 4.382 5.048 13.894", "Te 6.560 1.283 13.888", "Te 8.696 4.973 13.893", "Te 10.956 1.286 13.920", "Te 0.138 12.646 13.841", "Te 2.109 8.805 13.859", "Te 4.398 -2.400 13.899", "Te 6.596 8.717 13.870", "Te 8.782 -2.389 14.028", "Te 11.158 -6.273 13.842", "Te -0.017 5.104 14.110", "Zn 4.421 2.548 14.834", "Zn 6.559 6.253 14.837", "Zn 8.745 2.489 14.793", "Cd 11.012 6.321 14.772", "Zn -0.021 10.142 14.696", "Zn 2.211 -1.221 14.832", "Cd 4.375 10.173 14.800", "Zn 6.573 -1.196 14.848", "Cd 8.810 -5.086 14.843", "Zn 10.990 -1.211 14.887", "Zn 0.048 2.575 14.901", "Zn 2.229 6.326 14.809", "Te 4.435 2.528 17.502", "Te 6.636 6.308 17.516", "Te 8.666 2.472 17.447", "Te 10.980 6.517 17.581", "Te -0.004 10.194 17.333", "Te 2.200 -1.126 17.491", "Te 4.510 10.064 17.601", "Te 6.563 -1.305 17.518", "Te 8.776 -5.098 17.662", "Te 10.868 -1.336 17.536", "Te 0.013 2.581 17.552", "Te 2.347 6.295 17.461", "Zn 0.005 0.064 18.412", "Zn 2.260 3.794 18.338", "Zn 4.433 0.013 18.394", "Zn 6.581 3.802 18.420", "Zn 8.726 -0.005 18.390", "Cd 10.937 3.833 18.424", "Cd 0.014 7.592 18.381", "Cd 2.232 11.471 18.460", "Zn 4.470 7.549 18.446", "Zn 6.595 -3.813 18.452", "Zn 8.748 7.626 18.477", "Zn 10.991 -3.852 18.411", "Te -0.068 -0.075 21.059", "Te 2.351 3.858 20.984", "Te 4.565 -0.088 21.057", "Te 6.624 3.826 21.096", "Te 8.837 0.165 21.045", "Te 10.981 3.884 21.244", "Te -0.016 7.813 21.189", "Te 2.186 11.462 21.275", "Te 4.354 7.601 21.110", "Te 6.460 -3.903 21.100", "Te 8.720 7.592 21.136", "Te 11.015 -3.951 21.053"]}, "run_times": ["r²SCAN relaxation of the perfect crystal, in the DFT code (2 atoms): 9 s on 8 vCPUs (AMD EPYC).", "r²SCAN relaxation and single point of the perfect alloy, in the DFT code, 3 runs (144 atoms): 961 to 1,623 s each on 16 vCPUs (Intel Xeon).", "r²SCAN relaxation and single point of the alloy, slipped on one plane, in the DFT code, 54 runs (144 atoms): 471 to 2,639 s each on 16 vCPUs (AMD EPYC, AMD EPYC 9755, Intel Xeon, Intel Xeon 6975P-C).", "HSE06 single points on r²SCAN's structures, in the DFT code (144 atoms): 354 s on one H100.", "PBEsol search for the perfect crystal's volume, in the DFT code (2 atoms): 4 s on 8 vCPUs (AMD EPYC).", "PBEsol single points on r²SCAN's structures, in the DFT code, 19 runs (144 atoms): 97 to 298 s each on 16 vCPUs (AMD EPYC, AMD EPYC 9755, Intel Xeon, Intel Xeon 6975P-C)."]}